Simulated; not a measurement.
{"formula": "Ru2TaGe", "space_group": "I4/mmm", "property": "a calculation that gave no result", "of": {"calculation": "magnetocrystalline anisotropy", "settings": {"functional": "r2SCAN", "self-consistent": false}}, "method": {"name": "magnetocrystalline anisotropy, for the crystal as relaxed in r²SCAN", "program": "dft"}, "notes": ["The remaining notes are on the crystal's structure and ground state.", "The magnetic orders were compared without spin–orbit coupling, which is strong on Ru, and can change which is lowest.", "r²SCAN can give a metal moments that are too large, or that the real one lacks, and can choose the wrong order."], "caution": "The crystal's structure or ground state is in some doubt; see the notes after the results.", "structure": {"cell": {"a": 4.445, "c": 5.963}, "sites": [["Ru", "4d", 0, 0.5, 0.25], ["Ta", "2a", 0, 0, 0], ["Ge", "2b", 0, 0, 0.5]], "relaxed_in": "r²SCAN", "starting_structure": "a calculated one from the Materials Project"}, "ground_state": {"method": "r²SCAN", "program": "dft", "energy_above_hull_meV_per_atom": 77, "magnetic_order": "ferromagnetic", "kind_of_order_is_decided_in_this_method": false}, "notes_on_the_results": {"notes": ["The anisotropy is not settled, since the spins' response to spin–orbit coupling could not be solved.", "The remaining notes are on the crystal's structure and ground state.", "The crystal's relaxation began in space group Fm-3m with 4 atoms in the primitive cell, and didn't keep that symmetry.", "Another structure of this formula, one from OQMD in space group I4/mmm too, with much the same sites, lies 44 meV per atom below the crystal.", "The magnetic order is undecided, since the lowest states are too close to rank with confidence."]}, "run_times": {"this_calculation": ["r²SCAN single point with force-theorem magnetic anisotropy, stopped by an error (8 atoms, 432 k-points, spin-polarised): 30 s on 16 vCPUs (AMD EPYC)."]}}